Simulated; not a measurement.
{"formula": "C6H12N2O5S", "space_group": "P-1", "property": "orbital make-up of the electronic states", "method": {"name": "r²SCAN+rVV10, with Löwdin's projections of the states", "program": "our DFT code", "known_error": "In our tests on 61 crystals, our DFT code and VASP agreed within 0.05 eV on a centre and 1 point on a share nine times in ten, but another choice of orbitals often changes a share by 10 to 60% of itself, and typically moves a centre by 0.1 eV, or by 0.3 for an early metal's d and 0.7 for a metal's p."}, "notes": ["Our DFT code projects the states on free atoms' orbitals, made orthogonal by Löwdin's method, and our own script averages over energy, so counts and shares are approximate.", "A shell's centre is the mean energy of the middle 80% of its filled states, over all its element's atoms, and its marks are the means around their 10% and 90% points. Its count includes its share of the bonds, so a formally empty shell has one too.", "Energies are from the valence-band top, and states are counted down to −12 eV. A shell may have gaps between its marks, so its centre is a mean and needn't be a level. Weight in a distant band can pull a mark far out, and the centre too.", "The shares of the highest filled and the lowest empty state are means over any states that are degenerate with them. Those within 0.3 eV can differ, since a flatter band nearby can outweigh that state.", "The rest of the states lies in shells that aren't named, such as most elements' outer s, or in no orbital, as between the atoms.", "The remaining notes are on the crystal's structure and ground state.", "In a crystal of molecules, the gap in r²SCAN+rVV10 was typically 35 to 45% narrower than by G₀W₀ in our tests."], "caution": "Some of these results are doubtful; see the notes after them.", "values": {"filled_shells": {"C 2p": {"electrons_per_atom": 2.8, "centre_eV": -4.97, "lower_mark_eV": -9.4, "upper_mark_eV": -1.4}, "H 1s": {"electrons_per_atom": 0.5, "centre_eV": -6.12, "lower_mark_eV": -9.7, "upper_mark_eV": -3.4}, "O 2p": {"electrons_per_atom": 4.9, "centre_eV": -2.45, "lower_mark_eV": -6.4, "upper_mark_eV": -0.1}, "N 2p": {"electrons_per_atom": 3.7, "centre_eV": -6.73, "lower_mark_eV": -10.2, "upper_mark_eV": -2.8}, "S 3p": {"electrons_per_atom": 1.2, "centre_eV": -5.59, "lower_mark_eV": -6.8, "upper_mark_eV": -3.6}}, "shares_within_0.3_eV_of_the_valence_band_top_percent": {"O 2p": 95, "C 2p": 2, "N 2p": 1, "the rest": 1}, "shares_within_0.3_eV_of_the_conduction_band_bottom_percent": {"C 2p": 73, "N 2p": 21, "H 1s": 2, "O 2p": 1, "the rest": 4}, "shares_of_the_highest_filled_state_percent": {"O 2p": 94, "C 2p": 4, "N 2p": 1, "the rest": 1}, "shares_of_the_lowest_empty_state_percent": {"C 2p": 72, "N 2p": 21, "H 1s": 1, "O 2p": 1, "the rest": 4}}, "structure": {"cell": {"a": 5.215, "b": 6.805, "c": 12.315, "alpha": 80.31, "beta": 83.02, "gamma": 86.24}, "sites": [["C", "2i", 0.056, 0.2565, 0.2662], ["C", "2i", 0.0764, 0.2736, 0.3843], ["C", "2i", 0.0788, 0.2187, 0.0453], ["C", "2i", 0.1314, 0.6801, 0.9046], ["C", "2i", 0.1435, 0.6607, 0.7939], ["C", "2i", 0.2707, 0.1367, 0.1088], ["H", "2i", 0.0924, 0.2033, 0.9586], ["H", "2i", 0.1669, 0.4135, 0.3867], ["H", "2i", 0.1487, 0.7447, 0.4659], ["H", "2i", 0.1677, 0.6849, 0.2032], ["H", "2i", 0.199, 0.1507, 0.4214], ["H", "2i", 0.284, 0.6155, 0.9538], ["H", "2i", 0.2832, 0.844, 0.562], ["H", "2i", 0.2843, 0.5922, 0.569], ["H", "2i", 0.3042, 0.5793, 0.7547], ["H", "2i", 0.3942, 0.0873, 0.2643], ["H", "2i", 0.44, 0.0518, 0.08], ["H", "2i", 0.4539, 0.703, 0.1675], ["O", "2i", 0.0147, 0.2185, 0.6522], ["O", "2i", 0.3032, 0.1641, 0.7944], ["O", "2i", 0.3024, 0.6437, 0.1489], ["O", "2i", 0.4285, 0.3764, 0.6186], ["O", "2i", 0.4192, 0.0199, 0.628], ["N", "2i", 0.1787, 0.7271, 0.5488], ["N", "2i", 0.2534, 0.1568, 0.2159], ["S", "2i", 0.2896, 0.1967, 0.6735]], "relaxed_in": "r²SCAN+rVV10", "starting_structure": "a measured one from the Crystallography Open Database"}, "ground_state": {"method": "r²SCAN+rVV10", "program": "our DFT code", "energy_above_hull_meV_per_atom": 134, "magnetic_order": "none"}, "notes_on_the_results": {"notes": ["What a shell has below the lowest energy that is counted, as in the 2s bands of N, O and F, is left out, so its count can be short. That limit may run through a band here, so the marks and centres of N 2p may depend on it."]}, "run_times": {"this_property": ["Our DFT code, r²SCAN+rVV10 single point with density of states (52 atoms, 60 k-points, 495-point k-mesh for the density of states): 92 s on 16 vCPUs (AMD EPYC)."]}}